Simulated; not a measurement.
{"material": "amorphous SiO₂/largely crystalline HfO₂ with an oxide layer of 50% Nb and 50% Ta", "family": "dipole layers between amorphous silica and largely crystalline hafnia", "design": {"dopant": "Nb", "codopant": "Ta", "share": 50}, "added_cations_1e14_per_cm2": {"Nb": 3.63, "Ta": 3.63}, "method": "Learned potentials made this structure. NEP89 quenched the two films, and PET-MAD relaxed them, and then, with every mass set to 25 u, melted the middle of the stack at 5000 K, held it at 3200 K for 4.5 ps, cooled it to 1400 K in 9 ps and then to 100 K, and relaxed it. r²SCAN at 500 eV (PAW, Γ point, dipole correction) then relaxed it for up to 12 steps, towards 0.12 eV/Å. Atoms tagged 0 stayed where the potentials put them, and those tagged 2 moved as one body. The undoped stacks' and crystalline oxides' values were calculated beforehand in the DFT code, with the same PAW files. A threshold shift is the vacuum step of a blank, which is the same stack with a layer of HfO₂, less this stack's.", "check_against_measurements": "This method missed its check: for six elements, differences between mean shifts were 0.32 V off, where 0.25 was allowed and predicting no change gives 0.44. That supports a large change's direction, and not its size. The other quantities are unchecked. No measured shift was compared for Nb.", "limits": "There is no silicon channel, gate metal or fixed charge, and the layer was put at the interface by hand. The potentials have no explicit long-range electrostatics. PET-MAD's energies favour large dipoles more than r²SCAN's do, so it probably exaggerates differences between layers. The slab's free faces can set its gap. The melt's height is fixed by an assumed volume for each oxide, which the added thickness mostly repeats.", "note": "This is one small glass. Its step scatters from glass to glass by 0.6 to 1.2 V, depending on the layer, so only the mean of many is a prediction. A state's shares are as the DFT code divides it among the atoms, and another division would give other shares.", "zero_of_the_shifts": "The blank only adds HfO₂ to HfO₂, which should shift nothing, yet its vacuum step lies 0.26 ± 0.05 V from that of the stack with no layer, for an unknown cause. So the zero of these shifts is unsure by about that much, and those from the blank were mostly more negative than the measured ones. This layer's mean shift is negative from the blank and positive from the stack with no layer, so the calculation doesn't show which way it moves a threshold.", "threshold_shift_of_all_cells_V": {"mean": -0.201, "standard_error": 0.067, "cells": 128, "mean_from_the_stack_with_no_layer": 0.063}, "r2SCAN": {"vacuum_step_hafnia_less_silica_eV": -1.806, "slab_gap_eV": 3.497, "highest_filled_state_shares": {"O": 0.95, "Si": 0.01, "Hf": 0.01, "Nb": 0.01, "Ta": 0.03}, "lowest_empty_state_shares": {"O": 0.32, "Si": 0.0, "Hf": 0.06, "Nb": 0.58, "Ta": 0.03}, "threshold_shift_V": 0.188, "largest_force_left_eV_per_angstrom": 0.063, "dopants": {"Nb": {"effective_coordination_number": 4.84, "oxygen_bond_angstrom": 1.932, "share_of_its_oxygens_on_Si": 0.25, "share_of_its_oxygens_on_Hf": 0.5}, "Ta": {"effective_coordination_number": 5.02, "oxygen_bond_angstrom": 1.943, "share_of_its_oxygens_on_Si": 0.26, "share_of_its_oxygens_on_Hf": 0.37}}, "Si_O_Si_bridges": 43, "oxygens_on_one_Si": 10, "O_O_bonds": 0}, "structure_from_the_learned_potentials": {"cell_angstrom": [10.5, 10.5, 30.0], "elements": "O O O O O O Si Si O Si Si O Si Si O O O Si O O O O O Si O Si O O O O O O Si O O Si Si Si O Si O O O O Si O O O Si O O Si Si Si O Si O O O Si O Si O O O Si O O O Si O O O Hf O Hf O O Hf O O O O O Hf Hf O O O O O O Hf O Hf O O O O Hf O O O O O O Hf Hf Hf Hf O O Hf O O O Hf Hf O O O Hf O O O Hf Hf Hf O Hf O O O Hf Hf O O Hf O O O O O Hf O O O O O O Nb Ta O O Ta O Ta Nb Nb Ta O O O O O O O O O Nb O O", "tags": "0100101101011100000011111000011001011101100101010000111000100011111111112112211222121222121121121111222111121211222221222121222221211211121121111111111111111111111111111111", "positions_angstrom": [[6.141, 8.973, 7.522], [10.093, 6.041, 11.064], [9.391, 1.949, 9.282], [10.166, 5.298, 6.476], [1.179, 7.708, 9.971], [6.963, 2.756, 8.635], [8.344, 3.197, 9.424], [7.198, 8.774, 15.409], [1.742, 6.793, 5.704], [4.475, 8.708, 10.725], [8.683, 5.002, 7.082], [8.639, 0.523, 11.311], [8.876, 1.981, 12.013], [2.686, 9.87, 13.206], [5.403, 3.307, 6.677], [3.148, 7.397, 7.881], [1.824, 9.548, 8.205], [3.17, 6.574, 6.476], [3.683, 3.306, 8.655], [4.172, 9.455, 9.271], [5.976, 8.922, 11.354], [5.97, 9.678, 16.151], [1.873, 6.843, 15.124], [2.834, 3.804, 9.977], [4.481, 7.097, 10.424], [0.199, 6.823, 6.226], [8.494, 9.266, 6.798], [4.538, 7.1, 5.748], [6.724, 8.22, 5.227], [2.222, 2.518, 10.737], [7.841, 0.705, 18.792], [7.877, 6.436, 6.861], [0.592, 8.653, 8.792], [1.686, 4.977, 9.739], [10.077, 9.801, 9.276], [9.015, 0.415, 9.739], [9.299, 6.554, 12.378], [6.792, 8.153, 12.528], [7.638, 0.006, 9.036], [6.756, 5.269, 12.644], [4.091, 6.112, 18.724], [3.407, 5.007, 6.728], [8.854, 4.558, 8.656], [3.422, 4.73, 14.373], [5.357, 8.448, 6.165], [3.439, 10.087, 17.179], [4.016, 9.436, 6.507], [2.317, 0.96, 12.889], [8.147, 7.855, 6.016], [7.968, 3.675, 6.397], [6.979, 1.038, 6.689], [7.304, 10.127, 7.51], [1.563, 2.253, 12.219], [5.076, 5.606, 10.189], [6.772, 9.04, 13.866], [4.506, 4.257, 7.643], [0.11, 7.644, 7.628], [5.345, 5.358, 8.557], [6.121, 6.732, 13.014], [3.329, 9.028, 7.956], [9.567, 7.525, 5.248], [6.842, 2.643, 7.025], [8.237, 3.179, 11.058], [8.132, 2.076, 13.436], [3.433, 9.24, 11.873], [4.327, 9.387, 15.98], [3.996, 4.564, 10.815], [5.158, 8.411, 18.86], [6.414, 5.223, 11.033], [1.153, 6.237, 10.646], [8.336, 7.836, 12.069], [0.625, 4.668, 15.18], [10.354, 3.674, 24.771], [1.662, 1.667, 20.665], [0.114, 5.358, 21.192], [10.352, 10.364, 23.246], [5.102, 9.246, 22.959], [6.699, 5.405, 21.11], [5.073, 6.826, 20.449], [5.102, 6.524, 22.759], [5.103, 3.994, 22.95], [6.85, 3.675, 24.769], [6.485, 6.161, 18.728], [8.602, 9.249, 22.953], [5.084, 1.807, 20.704], [6.852, 5.113, 23.24], [10.355, 6.48, 24.711], [10.35, 1.231, 24.723], [6.921, 2.764, 20.883], [1.601, 9.244, 22.954], [10.214, 4.582, 17.529], [0.1, 7.285, 16.768], [1.601, 7.772, 24.343], [3.282, 0.206, 21.1], [1.538, 0.828, 16.999], [8.603, 3.999, 22.957], [8.658, 2.974, 18.956], [10.337, 7.894, 20.866], [8.619, 8.585, 19.202], [3.447, 9.572, 19.334], [5.11, 1.273, 22.762], [8.602, 6.526, 22.757], [3.349, 8.92, 24.773], [6.952, 0.167, 21.137], [3.33, 5.44, 21.046], [4.216, 7.766, 16.271], [7.027, 4.301, 19.428], [1.602, 2.525, 24.348], [8.498, 6.995, 20.707], [5.102, 7.773, 24.346], [10.476, 2.001, 12.141], [10.451, 2.031, 16.572], [10.354, 5.111, 23.24], [3.353, 6.478, 24.715], [1.607, 6.521, 22.757], [10.35, 8.921, 24.77], [3.352, 10.358, 23.245], [1.637, 6.88, 20.661], [6.851, 6.481, 24.714], [6.852, 8.922, 24.772], [8.603, 1.279, 22.762], [3.234, 4.325, 19.29], [1.604, 3.992, 22.953], [6.368, 4.102, 13.701], [3.353, 3.672, 24.77], [3.353, 5.11, 23.24], [8.601, 7.776, 24.342], [5.104, 2.527, 24.344], [3.355, 1.23, 24.714], [6.735, 9.579, 19.442], [1.598, 1.272, 22.765], [6.742, 8.032, 20.854], [8.738, 5.476, 19.496], [6.852, 10.364, 23.247], [8.528, 1.577, 20.624], [10.275, 0.069, 20.875], [5.28, 4.874, 16.47], [8.603, 2.526, 24.348], [5.088, 0.416, 19.292], [10.3, 2.605, 20.887], [6.857, 1.232, 24.722], [1.444, 5.685, 19.028], [7.808, 1.026, 15.827], [10.391, 4.228, 19.522], [1.631, 3.683, 12.964], [2.772, 4.558, 17.131], [3.34, 2.788, 20.865], [10.054, 0.083, 17.978], [5.128, 3.46, 19.166], [10.348, 6.787, 13.602], [3.835, 3.618, 15.76], [1.683, 5.454, 13.759], [1.854, 0.476, 19.013], [8.864, 8.84, 15.33], [1.014, 5.598, 16.791], [1.317, 9.06, 13.547], [7.073, 2.709, 14.905], [5.402, 6.564, 17.165], [0.27, 8.308, 15.088], [8.766, 1.714, 17.25], [1.552, 8.458, 19.12], [7.874, 3.398, 16.451], [6.878, 7.342, 16.166], [1.588, 3.066, 19.119], [8.358, 5.335, 12.84], [1.984, 6.263, 12.046], [5.302, 2.354, 15.4], [3.71, 9.792, 14.514], [2.699, 2.158, 16.031], [10.402, 9.366, 19.368], [0.999, 9.773, 15.945], [3.42, 8.022, 20.758]]}, "structure_after_r2SCAN": {"cell_angstrom": [10.5, 10.5, 30.0], "elements": "O O O O O O Si Si O Si Si O Si Si O O O Si O O O O O Si O Si O O O O O O Si O O Si Si Si O Si O O O O Si O O O Si O O Si Si Si O Si O O O Si O Si O O O Si O O O Si O O O Hf O Hf O O Hf O O O O O Hf Hf O O O O O O Hf O Hf O O O O Hf O O O O O O Hf Hf Hf Hf O O Hf O O O Hf Hf O O O Hf O O O Hf Hf Hf O Hf O O O Hf Hf O O Hf O O O O O Hf O O O O O O Nb Ta O O Ta O Ta Nb Nb Ta O O O O O O O O O Nb O O", "tags": "0100101101011100000011111000011001011101100101010000111000100011111111112112211222121222121121121111222111121211222221222121222221211211121121111111111111111111111111111111", "positions_angstrom": [[6.141, 8.973, 7.522], [10.216, 5.988, 11.099], [9.391, 1.949, 9.282], [10.166, 5.298, 6.476], [1.178, 7.765, 9.984], [6.963, 2.756, 8.635], [8.347, 3.199, 9.408], [7.44, 9.202, 15.156], [1.742, 6.793, 5.704], [4.58, 8.75, 10.681], [8.683, 5.002, 7.082], [8.719, 0.572, 11.324], [8.914, 2.056, 11.995], [2.867, 10.123, 13.082], [5.403, 3.307, 6.677], [3.148, 7.397, 7.881], [1.824, 9.548, 8.205], [3.17, 6.574, 6.476], [3.683, 3.306, 8.655], [4.172, 9.455, 9.271], [6.126, 8.971, 11.159], [6.222, 10.151, 15.846], [2.098, 7.165, 14.978], [2.863, 3.874, 9.945], [4.51, 7.134, 10.436], [0.199, 6.823, 6.226], [8.494, 9.266, 6.798], [4.538, 7.1, 5.748], [6.724, 8.22, 5.227], [2.144, 2.649, 10.688], [8.246, 1.354, 18.71], [7.877, 6.436, 6.861], [0.592, 8.653, 8.792], [1.778, 5.084, 9.649], [10.077, 9.801, 9.276], [9.022, 0.417, 9.737], [9.43, 6.651, 12.352], [6.968, 8.309, 12.368], [7.638, 0.006, 9.036], [6.837, 5.46, 12.61], [4.402, 6.764, 18.564], [3.407, 5.007, 6.728], [8.854, 4.558, 8.656], [3.676, 5.075, 14.19], [5.357, 8.448, 6.165], [3.733, 10.606, 16.986], [4.016, 9.436, 6.507], [2.424, 1.182, 12.81], [8.147, 7.855, 6.016], [7.968, 3.675, 6.397], [6.979, 1.038, 6.689], [7.304, 10.127, 7.51], [1.588, 2.446, 12.207], [5.106, 5.648, 10.182], [6.995, 9.326, 13.606], [4.506, 4.257, 7.643], [0.11, 7.644, 7.628], [5.345, 5.358, 8.557], [6.266, 6.95, 12.966], [3.329, 9.028, 7.956], [9.567, 7.525, 5.248], [6.842, 2.643, 7.025], [8.258, 3.231, 11.034], [8.115, 2.178, 13.382], [3.632, 9.403, 11.833], [4.586, 9.845, 15.799], [4.044, 4.585, 10.803], [5.488, 9.103, 18.715], [6.465, 5.338, 11.02], [1.232, 6.285, 10.604], [8.488, 7.912, 11.906], [0.891, 4.995, 15.149], [10.675, 4.434, 24.606], [1.987, 2.347, 20.484], [0.439, 6.091, 21.022], [10.673, 11.124, 23.08], [5.424, 10.006, 22.793], [7.019, 6.137, 20.945], [5.391, 7.534, 20.267], [5.423, 7.284, 22.594], [5.424, 4.754, 22.784], [7.172, 4.435, 24.603], [6.797, 6.822, 18.555], [8.923, 10.009, 22.788], [5.417, 2.498, 20.526], [7.174, 5.873, 23.074], [10.676, 7.24, 24.546], [10.671, 1.991, 24.557], [7.243, 3.486, 20.75], [1.923, 10.004, 22.789], [10.483, 5.136, 17.408], [0.359, 7.757, 16.618], [1.923, 8.532, 24.177], [3.609, 0.919, 20.92], [1.802, 1.251, 16.753], [8.924, 4.759, 22.791], [8.964, 3.651, 18.816], [10.659, 8.596, 20.721], [8.936, 9.242, 19.057], [3.783, 10.26, 19.156], [5.431, 2.033, 22.596], [8.924, 7.286, 22.591], [3.671, 9.68, 24.608], [7.24, 0.894, 20.982], [3.64, 6.153, 20.883], [4.468, 8.244, 16.132], [7.351, 4.986, 19.288], [1.924, 3.285, 24.182], [8.812, 7.691, 20.535], [5.423, 8.533, 24.18], [10.501, 2.166, 12.217], [10.793, 2.553, 16.371], [10.676, 5.871, 23.074], [3.674, 7.238, 24.549], [1.928, 7.281, 22.591], [10.672, 9.681, 24.604], [3.674, 11.118, 23.079], [1.961, 7.565, 20.473], [7.173, 7.241, 24.548], [7.174, 9.682, 24.606], [8.925, 2.039, 22.596], [3.567, 4.978, 19.156], [1.926, 4.752, 22.787], [6.386, 4.312, 13.655], [3.675, 4.432, 24.604], [3.675, 5.87, 23.074], [8.923, 8.536, 24.176], [5.425, 3.287, 24.178], [3.676, 1.99, 24.549], [7.066, 10.26, 19.302], [1.92, 2.032, 22.599], [7.058, 8.738, 20.703], [9.054, 6.156, 19.352], [7.174, 11.124, 23.081], [8.842, 2.293, 20.489], [10.631, 0.786, 20.727], [5.589, 5.356, 16.324], [8.924, 3.286, 24.183], [5.419, 1.106, 19.104], [10.614, 3.301, 20.747], [7.178, 1.992, 24.556], [1.766, 6.342, 18.826], [8.112, 1.46, 15.874], [10.701, 4.902, 19.391], [1.742, 3.874, 12.946], [3.108, 5.061, 17.003], [3.673, 3.477, 20.719], [10.38, 0.637, 17.78], [5.46, 4.117, 19.02], [10.486, 7.015, 13.531], [4.124, 4.057, 15.651], [1.887, 5.682, 13.674], [2.173, 1.153, 18.803], [9.096, 9.289, 15.072], [1.331, 6.095, 16.656], [1.506, 9.283, 13.372], [7.255, 3.019, 14.864], [5.69, 7.056, 16.98], [0.467, 8.681, 14.916], [9.13, 2.339, 17.13], [1.857, 9.129, 18.95], [8.198, 3.895, 16.223], [7.151, 7.808, 15.967], [1.906, 3.766, 19.023], [8.438, 5.482, 12.857], [2.14, 6.408, 11.936], [5.558, 2.71, 15.577], [3.901, 10.165, 14.361], [2.952, 2.646, 15.845], [10.725, 10.042, 19.255], [1.236, 10.184, 15.717], [3.734, 8.725, 20.573]]}, "run_times": ["melt and quench of 2 cells with the learned potential PET-MAD, 64 runs (172 atoms): 2,566 to 5,999 s each on 4 vCPUs (AMD EPYC, Intel Xeon).", "r²SCAN relaxation, 128 runs (172 atoms): 135 to 1,030 s each on 16 vCPUs (AMD EPYC, Intel Xeon).", "HSE06 single point, 4 runs (172 atoms): 442 to 1,088 s each on 16 vCPUs (AMD EPYC, Intel Xeon)."]}